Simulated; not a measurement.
{"formula": "Bi2SiO5", "space_group": "Pnma", "property": "band gap", "method": {"name": "HSE06, without phonons or spin–orbit coupling, but for the values that name the coupling", "program": "dft", "known_error": "In our tests on 56 compounds of Tl, Pb or Bi, HSE06 without spin–orbit coupling missed the measured gap by 0.5 eV on average, and was usually too wide."}, "notes": ["The change that spin–orbit coupling makes to the gap is from HSE06 made self-consistent with it.", "In our tests on 16 gaps under 4 eV, HSE06 with the coupling was 0.2 eV narrower than measured on average, and it can be 1 eV narrower in an ionic crystal.", "Coordinates of k are in the reciprocal axes of the conventional cell."], "values": {"band_gap_eV": 3.78, "gap_type": "indirect", "valence_top_at": "zone-boundary point k = (0, 0.5, 0)", "conduction_bottom_at": "Γ", "least_direct_gap_eV": 4.31, "least_direct_gap_at": "Γ", "band_gap_with_spin_orbit_eV": 3.41, "least_direct_gap_with_spin_orbit_eV": 3.98}, "structure": {"cell": {"a": 10.914, "b": 3.851, "c": 10.953}, "sites": [["Bi", "4c", 0.0578, 0.25, 0.2118], ["Bi", "4c", 0.1482, 0.25, 0.5381], ["Si", "4c", 0.2168, 0.25, 0.8484], ["O", "4c", 0.0049, 0.25, 0.3971], ["O", "4c", 0.0757, 0.25, 0.8016], ["O", "4c", 0.2492, 0.25, -0.003], ["O", "4c", 0.2647, 0.25, 0.359], ["O", "4c", 0.3243, 0.25, 0.7414]], "relaxed_in": "r²SCAN", "starting_structure": "a calculated one from the Materials Project"}, "ground_state": {"method": "r²SCAN", "program": "dft", "energy_above_hull_meV_per_atom": 115, "band_gap_eV": 2.97, "band_gap_with_spin_orbit_eV": 2.64, "magnetic_order": "none"}, "notes_on_the_results": {"notes": ["The remaining notes are on the crystal's structure and ground state.", "Another structure of this formula, one from the Materials Project in space group Cmc2_1, lies 104 meV per atom below the crystal."]}, "run_times": {"this_property": ["HSE06 single point (32 atoms, 32 k-points): 32 s on 32 vCPUs (AMD EPYC).", "HSE06 single point with band energies (32 atoms, 12 k-points, bands at 3 k-points): 31 s on 16 vCPUs (AMD EPYC).", "HSE06+SOC single point with band energies (32 atoms, 12 k-points, bands at 3 k-points): 2.2 min on 32 vCPUs (AMD EPYC).", "Together these used 95 vCPU-minutes."]}}